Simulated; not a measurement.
{"material": "amorphous Al₆₆Hf₂₄Y₁₀ oxide", "family": "amorphous high-κ oxides", "design": {"base": "Al", "second": "Hf", "second_percent": 24, "third": "Y", "third_percent": 10, "fourth": null, "fourth_percent": 0, "nitrogen": 0}, "nominal_atomic_percent": {"Al": 25.19, "Hf": 9.16, "O": 61.83, "Y": 3.82}, "method": "One cell of this glass, which learned potentials quenched from the melt and DFT then relaxed. One cell's values scatter about the glass's. Springs kept the hot anions from pairing. So fast a quench leaves more disorder than a real glass has, and the composition may really crystallise or unmix. VASP then calculated the cells in r²SCAN+rVV10 at one k-point, without spin. A cell counts as relaxed if no force is over 0.15 eV/Å. A learned potential proposes how the ions follow a strain or a field, and directions in which it slides are pinned. That can leave one cell's modulus a fifth too high. The moduli are Voigt's averages, an upper bound. Neighbours are counted within 1.32 times the cation's usual distance to its three nearest anions, and their means are over the cations. The mean bond length averages each kind of bond's median. The formation energy is from the elements' crystals and molecules, whose runs had their own cutoff and k-meshes, with no correction. The electrons' responses are plain r²SCAN's. The spectrum is of independent electrons on a finer mesh, with the empty bands raised by HSE06's shift. Tauc's line is fitted where α is 30,000 to 200,000 per cm, and no gap is given where it ends well below the cells' lowest transitions. The index is at 633 nm, from ε∞ in a finite field, with that spectrum's dispersion.", "check_against_measurements": {"summary": "Against measurements on dense films and bulk glasses of oxides and oxynitrides, this method's mean error, and its root-mean-square error in a change, were: density 1% low and 5% (45 cases); Young's modulus 18% low and 21% (29 cases); index 1% high and 3% (34 cases); dielectric constant κ 3% low and 37% (76 cases); Tauc gap 13% low and 23% (31 cases, and 1 with no value). Over amorphous materials of all sorts, they were 1% high and 2% for 50 bond lengths, and 1% high and 13% for 53 coordination numbers. No formation energy or thermal conductivity was compared.", "properties": {"density": {"bar": "met", "least_change_taken_as_resolved": "12%"}, "Young's modulus": {"bar": "missed, with an error in a change of 21% (23% among films), against a bar of 11% and 64% for predicting no change", "least_change_taken_as_resolved": "26%"}, "refractive index": {"bar": "missed, with an error in a change of 4.1% among films, against a bar of 3.5% and 19% for predicting no change", "least_change_taken_as_resolved": "7%"}, "dielectric constant κ": {"bar": "missed, with an error in a change of 37% (45% among films), against a bar of 15% and 90% for predicting no change", "least_change_taken_as_resolved": "57%"}, "Tauc gap": {"bar": "missed, with an error in a change of 23%, against a bar of 9% and 39% for predicting no change", "least_change_taken_as_resolved": "26%"}, "mean bond length": {"bar": "missed, with an error in a change of 2.7% among films, against a bar of 2% and 22% for predicting no change", "least_change_taken_as_resolved": "4%"}, "mean coordination number": {"bar": "missed, with an error in a change of 13% (15% among films), against a bar of 10% and 69% for predicting no change", "least_change_taken_as_resolved": "17%"}}}, "atoms_in_the_cell": {"Al": 25, "Hf": 10, "O": 62, "Y": 3}, "density_g_per_cm3": 5.178, "youngs_modulus_gpa": 142.17, "mean_coordination": 5.158, "mean_bond_length_angstrom": 1.95, "formation_energy_ev_per_atom": -3.389, "static_dielectric_constant": 10.393, "refractive_index": 1.809, "tauc_gap_ev": 5.744, "bulk_modulus_gpa": 105.054, "shear_modulus_gpa": 55.777, "electronic_dielectric_constant": 3.206, "hse06_gap_between_levels_at_gamma_ev": 5.432, "failures": [], "structure_from_the_learned_potential": {"cubic_cell_side_angstrom": 10.629, "positions_angstrom": {"Al": [[3.743, 1.188, 7.715], [3.831, 9.133, 9.31], [7.684, 6.092, 6.853], [8.459, 0.62, 8.035], [2.877, 8.131, 1.026], [6.416, 3.55, 3.991], [4.722, 1.302, 2.463], [3.42, 3.994, 9.747], [2.034, 6.822, 8.86], [2.051, 7.604, 3.539], [5.601, 8.702, 2.417], [2.4, 0.037, 3.052], [3.457, 8.628, 6.348], [1.741, 2.916, 1.626], [2.304, 0.897, 0.003], [6.184, 8.019, 5.555], [9.889, 6.573, 8.914], [0.456, 5.935, 1.123], [4.188, 5.625, 5.404], [3.125, 3.931, 7.166], [1.038, 9.845, 5.309], [8.108, 7.178, 0.802], [7.722, 10.176, 2.319], [10.349, 8.909, 7.205], [6.985, 8.955, 8.159]], "Hf": [[5.462, 0.321, 5.186], [6.578, 3.843, 0.282], [5.491, 6.52, 9.597], [6.026, 0.643, 10.396], [0.782, 1.613, 7.574], [6.161, 3.249, 7.639], [1.466, 4.865, 4.12], [9.202, 3.508, 6.307], [9.349, 0.965, 4.094], [9.469, 1.707, 0.354]], "O": [[8.757, 7.492, 9.877], [2.472, 4.906, 5.818], [0.479, 7.589, 8.078], [9.374, 9.815, 2.945], [7.411, 0.284, 3.981], [8.774, 9.474, 7.631], [3.81, 10.341, 6.467], [2.482, 2.976, 0.072], [9.831, 1.121, 9.043], [4.611, 7.286, 5.973], [9.407, 6.411, 1.791], [0.765, 1.444, 0.821], [2.725, 5.14, 8.545], [5.679, 10.374, 1.756], [6.683, 6.187, 0.522], [5.694, 8.869, 4.122], [5.294, 1.653, 6.692], [6.665, 2.339, 9.537], [2.255, 8.599, 5.062], [3.008, 8.222, 7.975], [4.573, 4.849, 0.131], [2.174, 1.008, 8.89], [5.403, 2.218, 1.046], [10.318, 4.187, 4.662], [9.213, 5.706, 7.549], [8.624, 3.521, 0.437], [4.479, 0.236, 9.163], [6.782, 4.194, 2.328], [2.759, 9.668, 0.039], [2.964, 1.19, 1.784], [5.46, 2.1, 3.879], [7.661, 7.064, 5.32], [9.99, 1.518, 5.93], [0.904, 10.217, 7.008], [0.511, 4.3, 1.85], [0.049, 3.425, 7.615], [5.348, 4.96, 4.228], [3.171, 6.29, 3.929], [5.582, 8.583, 9.507], [8.073, 2.961, 4.418], [9.592, 2.005, 2.465], [2.208, 9.028, 2.49], [0.554, 6.697, 3.897], [0.605, 6.088, 10.009], [6.341, 9.475, 6.533], [3.365, 7.269, 10.086], [4.465, 7.619, 1.763], [6.432, 4.796, 9.014], [2.708, 3.756, 2.902], [7.972, 0.47, 0.825], [4.743, 4.544, 6.728], [7.172, 10.532, 8.966], [1.0, 0.41, 4.048], [7.918, 2.12, 7.251], [4.142, 2.946, 8.537], [10.196, 8.862, 5.418], [1.914, 6.741, 1.686], [7.311, 4.449, 6.373], [2.519, 2.285, 6.74], [6.706, 7.164, 7.852], [7.371, 8.381, 1.989], [3.973, 0.206, 3.793]], "Y": [[4.35, 5.373, 2.321], [9.244, 7.8, 3.834], [9.032, 4.076, 2.683]]}}, "structure_relaxed_by_dft": {"cubic_cell_side_angstrom": 10.604, "positions_angstrom": {"Al": [[3.739, 1.175, 7.695], [3.819, 9.11, 9.289], [7.639, 6.064, 6.836], [8.449, 0.619, 8.005], [2.867, 8.106, 1.022], [6.411, 3.562, 4.025], [4.719, 1.32, 2.469], [3.416, 3.982, 9.723], [2.027, 6.793, 8.829], [2.031, 7.586, 3.528], [5.586, 8.687, 2.403], [2.395, 0.046, 3.04], [3.427, 8.606, 6.334], [1.747, 2.896, 1.625], [2.315, 0.891, 0.006], [6.159, 7.997, 5.544], [9.865, 6.521, 8.882], [0.451, 5.916, 1.12], [4.162, 5.615, 5.392], [3.109, 3.909, 7.139], [1.03, 9.84, 5.297], [8.091, 7.165, 0.789], [7.709, 10.158, 2.304], [10.326, 8.875, 7.185], [6.969, 8.94, 8.142]], "Hf": [[5.455, 0.322, 5.169], [6.576, 3.85, 0.29], [5.462, 6.508, 9.579], [6.019, 0.65, 10.379], [0.782, 1.605, 7.559], [6.141, 3.239, 7.623], [1.463, 4.849, 4.094], [9.191, 3.524, 6.314], [9.311, 0.979, 4.093], [9.453, 1.708, 0.353]], "O": [[8.738, 7.463, 9.832], [2.456, 4.89, 5.801], [0.472, 7.529, 8.024], [9.355, 9.807, 2.933], [7.38, 0.276, 3.966], [8.76, 9.443, 7.63], [3.803, 10.309, 6.46], [2.479, 2.965, 0.068], [9.813, 1.119, 9.023], [4.583, 7.274, 5.964], [9.385, 6.392, 1.773], [0.769, 1.427, 0.821], [2.726, 5.121, 8.518], [5.67, 10.362, 1.756], [6.669, 6.168, 0.524], [5.672, 8.839, 4.109], [5.295, 1.635, 6.688], [6.646, 2.347, 9.52], [2.23, 8.578, 5.047], [2.984, 8.201, 7.96], [4.565, 4.84, 0.128], [2.172, 1.001, 8.872], [5.404, 2.234, 1.062], [10.297, 4.166, 4.658], [9.169, 5.643, 7.524], [8.617, 3.529, 0.437], [4.464, 0.237, 9.154], [6.771, 4.192, 2.345], [2.749, 9.642, 0.041], [2.973, 1.192, 1.776], [5.449, 2.114, 3.893], [7.636, 7.041, 5.31], [9.966, 1.508, 5.939], [0.909, 10.178, 7.004], [0.526, 4.288, 1.858], [0.073, 3.43, 7.618], [5.341, 4.978, 4.225], [3.154, 6.277, 3.919], [5.573, 8.57, 9.493], [8.069, 2.928, 4.415], [9.572, 2.003, 2.45], [2.207, 9.008, 2.485], [0.534, 6.679, 3.884], [0.605, 6.058, 9.98], [6.339, 9.455, 6.513], [3.357, 7.244, 10.06], [4.46, 7.597, 1.742], [6.406, 4.796, 8.982], [2.723, 3.733, 2.897], [7.959, 0.463, 0.806], [4.725, 4.525, 6.702], [7.141, 10.531, 8.923], [1.0, 0.433, 4.038], [7.912, 2.136, 7.252], [4.129, 2.929, 8.513], [10.155, 8.869, 5.397], [1.904, 6.724, 1.683], [7.271, 4.431, 6.315], [2.52, 2.263, 6.706], [6.675, 7.148, 7.832], [7.354, 8.367, 1.967], [3.965, 0.207, 3.784]], "Y": [[4.358, 5.364, 2.315], [9.209, 7.787, 3.821], [9.011, 4.073, 2.681]]}}, "run_times": ["melt and quench on the learned potential PET-MAD-S 1.6 (with VASP's single points, to correct its pressure), 6 runs (97 to 102 atoms): 5,085 to 11,370 s each on 4 vCPUs (AMD EPYC).", "r²SCAN+rVV10 relaxation in VASP, 6 runs (97 to 102 atoms): 248 to 479 s each on 16 vCPUs (AMD EPYC, Intel Xeon).", "r²SCAN response to a field in VASP, 4 runs (97 to 102 atoms): 673 to 2,495 s each on 16 vCPUs (AMD EPYC, Intel Xeon).", "r²SCAN+rVV10 force constants in VASP, 4 runs (97 to 102 atoms): 524 to 740 s each on 16 vCPUs (AMD EPYC, Intel Xeon).", "r²SCAN+rVV10 elastic constants in VASP, 6 runs (97 to 102 atoms): 664 to 1,415 s each on 16 vCPUs (AMD EPYC, Intel Xeon).", "HSE06 levels in VASP, 4 runs (97 to 102 atoms): 156 to 208 s each on 16 vCPUs (AMD EPYC, Intel Xeon).", "r²SCAN optical spectrum in VASP, 4 runs (97 to 102 atoms): 366 to 591 s each on 16 vCPUs (AMD EPYC, Intel Xeon)."]}